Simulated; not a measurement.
{"formula": "CuBS2", "space_group": "I-42d", "property": "Seebeck coefficient against doping and temperature", "of": {"carriers": "electrons"}, "method": {"name": "Boltzmann equation at a constant relaxation time, on r²SCAN's bands with spin–orbit coupling", "program": "The DFT code and BoltzTraP2 26.3.1", "known_error": "In our only tests with gaps over 1 eV in r²SCAN, on three oxides and TiCoSb, whose gaps reach 2.2 eV, it fell short of all 14 measured coefficients, typically by a third."}, "notes": ["BoltzTraP2 interpolated the bands from 141 k-points that symmetry leaves distinct, and misses further points near the edges by about 2 meV.", "Each mass is that of one parabolic band with as many electrons and the same conductivity or Seebeck coefficient.", "The values without an axis are for grains of all orientations side by side.", "While one sign of carrier conducts, the coefficient depends on how the relaxation time changes with energy, and not on its length. The second set of values has scattering in proportion to the density of states, which in doped crystals missed measurements by more, nearly always falling short, and sometimes had the wrong sign.", "Doping only moves the Fermi level in the static crystal's bands, which is crude at 10²¹ per cm³. Phonon drag and polarons are left out, and whether the crystal can be so doped or so heated isn't calculated.", "The remaining notes are on the crystal's structure and ground state.", "r²SCAN puts Cu's and Ag's filled d levels too high, so such a compound's gap is typically 0.6 to 1.1 eV too narrow, and can close."], "structure": {"cell": {"a": 4.988, "c": 9.041}, "sites": [["Cu", "4a", 0, 0, 0], ["B", "4b", 0, 0, 0.5], ["S", "8d", 0.303, 0.25, 0.125]], "relaxed_in": "r²SCAN", "starting_structure": "a calculated one from the Materials Project"}, "values": {"net_doping_per_cm3": [1e+18, 1e+19, 1e+20, 1e+21], "seebeck_coefficient_microvolt_per_K": {"300 K": [-396, -206, -70, -42], "600 K": [-505, -312, -159, -78], "900 K": [-597, -402, -232, -108]}, "seebeck_coefficient_with_scattering_by_density_of_states_microvolt_per_K": {"300 K": [-346, -163, -32, -18], "600 K": [-433, -239, -69, -28], "900 K": [-490, -294, -114, -35]}, "seebeck_coefficient_by_axis_microvolt_per_K": {"a": {"300 K": [-395, -205, -68, -40], "600 K": [-500, -306, -151, -74], "900 K": [-587, -392, -221, -103]}, "c": {"300 K": [-401, -211, -79, -45], "600 K": [-525, -332, -185, -87], "900 K": [-629, -434, -261, -121]}}, "conductivity_over_relaxation_time_1e18_per_ohm_m_s": {"300 K": [0.062, 0.61, 5.8, 54], "600 K": [0.059, 0.59, 5.7, 52], "900 K": [0.057, 0.56, 5.5, 49]}, "conductivity_over_relaxation_time_by_axis_1e18_per_ohm_m_s": {"a": {"300 K": [0.074, 0.73, 6.8, 55], "600 K": [0.07, 0.69, 6.5, 53], "900 K": [0.064, 0.64, 6.0, 50]}, "c": {"300 K": [0.037, 0.37, 3.8, 52], "600 K": [0.039, 0.39, 4.1, 50], "900 K": [0.042, 0.42, 4.4, 48]}}, "fermi_level_above_the_conduction_band_bottom_eV": {"300 K": [-0.05, 0.02, 0.16, 0.42], "600 K": [-0.17, -0.04, 0.13, 0.41], "900 K": [-0.31, -0.13, 0.08, 0.39]}, "conductivity_mass_in_electron_masses": {"300 K": [0.46, 0.46, 0.49, 0.52], "600 K": [0.47, 0.48, 0.5, 0.54], "900 K": [0.5, 0.5, 0.51, 0.57]}, "seebeck_mass_in_electron_masses": {"300 K": [0.47, 0.47, 0.52, 1.4], "600 K": [0.55, 0.56, 0.72, 1.4], "900 K": [0.75, 0.76, 0.9, 1.3]}, "highest_power_factor_over_relaxation_time_1e10_W_per_m_K2_s": {"300 K": 11, "600 K": 34, "900 K": 59}, "doping_at_that_power_factor_per_cm3": {"300 K": 5e+20, "600 K": 7e+20, "900 K": 8e+20}, "seebeck_coefficient_at_that_power_factor_microvolt_per_K": {"300 K": -62, "600 K": -98, "900 K": -121}, "with_a_coefficient_of_at_least_100_microvolt_per_K": {"highest_power_factor_over_relaxation_time_1e10_W_per_m_K2_s": {"300 K": 3.0, "600 K": 34}, "doping_at_that_power_factor_per_cm3": {"300 K": 3e+19, "600 K": 6e+20}, "seebeck_coefficient_at_that_power_factor_microvolt_per_K": {"300 K": -125, "600 K": -102}}, "gap_of_these_bands_eV": 1.95}, "ground_state": {"method": "r²SCAN", "program": "dft", "energy_above_hull_meV_per_atom": 0, "magnetic_order": "none"}, "notes_on_the_results": {"notes": ["The bands have a gap of 1.95 eV, against a gap of 1.95 eV without spin–orbit coupling.", "Within 0.3 eV of their bottom, the conduction bands have minima at Γ (one valley) and at a point near k = (0.26, 0, 1) (4 valleys, 0.25 eV higher). Here k is in the reciprocal axes of the conventional cell. Valleys with a barrier of under 15 meV between them count as one.", "The highest power factor is sought among the dopings of 10¹⁷ to 10²¹ per cm³ that give the coefficient the carriers' own sign, and leave the Fermi level within 0.5 eV of the gap. At 300 and 600 K its coefficient is under 100 μV/K in size, so the carriers' own conduction of heat would leave a poor thermoelectric."]}, "run_times": {"this_property": ["r²SCAN+SOC single point with band energies, 2 runs (8 atoms, 75 k-points): 16 s (bands at 48 k-points) and 25 s (bands at 97 k-points) on 16 vCPUs (AMD EPYC).", "r²SCAN+SOC single point with band energies (8 atoms, 75 k-points, bands at 20 k-points): 17 s on 4 vCPUs (AMD EPYC).", "BoltzTraP2, band interpolation and Boltzmann transport (8 atoms, 16 bands, 141 irreducible k-points): 13 s on 4 vCPUs (Intel Xeon).", "BoltzTraP2, band interpolation and search for valleys (8 atoms, 16 bands, 141 irreducible k-points): 4 s on 4 vCPUs (Intel Xeon).", "Together these used 13 vCPU-minutes."]}}